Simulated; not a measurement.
{"formula": "TiOCl", "space_group": "Pmmn", "property": "relaxed structure and ground state", "method": {"name": "PBEsol", "program": "dft", "in_general": "The crystal is relaxed with density functional theory in a plane-wave PAW code, using PBEsol, a GGA functional, with spin. DFT starts from a learned potential's guess (PET-MAD or PET-OMat) where that lies near the starting structure, and from the starting structure too where the guess goes far. A few collinear magnetic orders are tried wherever a moment survives, and the relaxation keeps the starting symmetry unless such an order lowers it. All this is at 0 K, for perfectly ordered crystals, without zero-point energy, spin–orbit coupling, a Hubbard U or long-range dispersion forces."}, "structure": {"origin_choice": 2, "cell": {"a": 3.207, "b": 3.97, "c": 7.982}, "sites": [["Ti", "2a", 0.25, 0.25, 0.0861], ["O", "2b", 0.25, 0.75, 0.0762], ["Cl", "2b", 0.25, 0.75, 0.6912]], "relaxed_in": "PBEsol", "starting_structure": "a measured one from the Crystallography Open Database", "before_relaxation": {"space_group": "Pmmn", "origin_choice": 2, "cell": {"a": 3.361, "b": 3.786, "c": 8.045}, "sites": [["Ti", "2a", 0.25, 0.25, 0.1193], ["O", "2b", 0.25, 0.75, 0.0554], ["Cl", "2b", 0.25, 0.75, 0.668]]}}, "values": {"volume_Å3_per_atom": 16.94, "density_g_per_cm3": 3.25, "formation_energy_eV_per_atom": -2.421, "band_gap_eV": 0.0, "magnetic_order": "none"}, "measured": ["Measured at an unlisted temperature: a = 3.361 Å, b = 3.786 Å and c = 8.045 Å (Zhurnal Neorganicheskoi Khimii 35, 1945, 1990; COD 1534961). The relaxed volume is 0.7% smaller. In the measured cell, the relaxed fractional coordinates put every atom within 0.27 Å of its measured place."], "notes_on_the_results": {"notes": ["Relaxed TiOCl: space group Pmmn, 6 atoms in the primitive cell, 16.94 Å³ per atom, 3.25 g/cm³", "Neighbours: Ti has 4 O (2 at 1.99 and 2 at 2.06 Å) and 2 Cl at 2.39 Å [TiO₄Cl₂ octahedron, angles 84 to 102°]. O has 4 Ti (2 at 1.99 and 2 at 2.06 Å). Cl has 2 Ti at 2.39 Å (84° apart). The shortest Ti–Ti distance is 2.90 Å.", "The strongest bonds, judged by their lengths, form layers, and the shortest contact between those is Cl–Cl at 3.98 Å.", "DFT ends in this structure both from the starting structure and from a learned potential's guess.", "Formation energy: −2.421 eV per atom, from ω-Ti (space group P6/mmm; PBEsol puts this form 14 meV per atom lower than hcp Ti), O₂ molecules and Cl₂ molecules.", "Magnetism: no moments. No lower state came from starting with parallel or opposed spins.", "Band gap (PBEsol): none, so it is a metal. The density of states at the Fermi level, averaged over about 0.1 eV, is 0.52 per eV per atom."]}, "run_times": {"this_calculation": ["PBEsol single point, 13 runs: from 3 s (6 atoms, 180 k-points, light settings) to 15 s (12 atoms, 96 k-points, spin-polarised, light settings) on 4 vCPUs, summing to 89 s.", "PBEsol relaxation, 4 runs (6 atoms): from 10 s (144 k-points, spin-polarised, 8 steps) to 29 s (378 k-points, 10 steps) on 4 vCPUs, summing to 79 s.", "PBEsol relaxation (6 atoms, 900 k-points, 7 steps): 12 s on 16 vCPUs (AMD EPYC).", "PBEsol single point with band energies (6 atoms, 448 k-points, bands at 352 k-points): 17 s on 4 vCPUs (Intel Xeon).", "Together these used 16 vCPU-minutes."]}}